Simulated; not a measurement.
{"series": "Pairs of H in oxygen vacancies in amorphous In–Ga–Zn oxides with Ga:Zn = 1:2", "what_changes": "In's share of the cations, and the rate of cooling where the members' names differ in it", "about": "These values are gathered from the members' own records, and the series may have further members that aren't given here. A pair of members is compared in the methods that have both. The methods disagree on it if two put it in opposite orders, each by more than any stated margin, and it's otherwise too close to tell if one is within that margin. Signs are counted likewise. A percentage is null where the mean size is within the margin. Agreement between methods doesn't show that they're right.", "quantities": [{"quantity": "the share of sites that aren't at charge +2 with the Fermi level at the conduction edge, before any hop, in %", "methods_and_checks": ["Plane-wave PAW DFT, in periodic amorphous cells of about 72 metal atoms that a learned potential quenched and r²SCAN relaxed. r²SCAN found the structures, and the hybrids are single points there. DD-PBE0 has 1/ε∞ of exact exchange, and HISS is a double range-separated hybrid. \"HSE06, relaxed\" is no single point, but has each structure converged again in HSE06. At each charge DFT relaxed starting structures about the site, and for a full shell that stayed there a learned potential proposed more. The lowest form at the site was taken, which needn't be the lowest in the cell. Where hops were searched, it then settled, step by step, into any lower minimum that it reaches with its electrons kept, either over less than 0.2 eV or, if that minimum is no hop away, by a way no higher than its lowest hop. Values are for the settled form unless they say otherwise. At charge 0 only forms with both H on metals were searched, and others may lie lower. At +2, which was searched less widely, the pair is H₂, or one H on metal with a hydroxyl near it. A formation energy has the Fermi level at the conduction edge, counts O from ½O₂ and H from ½H₂ at rest, and has Kumagai and Oba's correction for a charge's images. A level (q/q′) is the Fermi level at which those charges tie. Levels are counted from the same method's conduction edge in the perfect cell, with its atoms at rest, so a negative one is in the gap and a positive one in the band. A site that traps nothing in r²SCAN counts as a donor in the hybrids too, in which no search was made. From each method's conduction edge, 29 levels lay on average 0.57 eV higher in r²SCAN than in the RPA with G₀W₀'s edge, and 0.40 higher in HSE06 (19 and 14% of G₀W₀'s gap). DD-PBE0's and HISS's differed from the RPA's by 2 and 5% of it (root mean squares), though their gaps are 17% wider. In a larger sample r²SCAN's offset from the RPA was about 60% greater in Ga₂O₃ than in In-rich films, and HSE06's 35% (from seven and eight levels), so both probably understate a fall in levels with Ga. Shallow forms may ionise in a larger cell, and are commonest in films with little Ga. We found no measured thermodynamic level or formation energy of this defect in an amorphous film, so those and their trends with composition are unchecked. HSE06's gap of amorphous InGaZnO₄ is 21% under measured ones, and DD-PBE0's and HISS's are 8 to 9% over."], "members": [{"member": "In:Ga:Zn = 0:1:2, cooled at 30 K/ps", "note": "Of 7 sites.", "r²SCAN": 29.0, "HSE06": 43.0, "DD-PBE0": 100.0, "HISS": 86.0}, {"member": "In:Ga:Zn = 1:3:6, cooled at 10 K/ps", "note": "Of 8 sites.", "r²SCAN": 0.0, "HSE06": 12.0, "DD-PBE0": 88.0, "HISS": 88.0}, {"member": "In:Ga:Zn = 1:1:2, cooled at 30 K/ps", "note": "Of 8 sites.", "r²SCAN": 0.0, "HSE06": 12.0, "DD-PBE0": 62.0, "HISS": 50.0}, {"member": "In:Ga:Zn = 2:1:2, cooled at 10 K/ps", "note": "Of 7 sites.", "r²SCAN": 0.0, "HSE06": 0.0, "DD-PBE0": 0.0, "HISS": 0.0}, {"member": "In:Ga:Zn = 3:1:2, cooled at 10 K/ps", "note": "Of 7 sites.", "r²SCAN": 0.0, "HSE06": 0.0, "DD-PBE0": 0.0, "HISS": 0.0}], "agreement": {"margin": 26.0, "all methods": {"on_each_member's_sign": {"agree": 1, "disagree": 0, "too_close_to_tell": 4}, "on_each_pair's_order": {"agree": 3, "disagree": 0, "too_close_to_tell": 7}}, "HSE06 against r²SCAN": {"on_each_member's_sign": {"agree": 1, "disagree": 0, "too_close_to_tell": 4}, "on_each_pair's_order": {"agree": 4, "disagree": 0, "too_close_to_tell": 6}, "mean_difference": 7.6, "mean_absolute_difference_as_percent_of_the_mean_size": null, "mean_absolute_difference_in_changes_between_members_as_percent_of_their_mean_size": null}, "DD-PBE0 against r²SCAN": {"on_each_member's_sign": {"agree": 1, "disagree": 0, "too_close_to_tell": 4}, "on_each_pair's_order": {"agree": 3, "disagree": 0, "too_close_to_tell": 7}, "mean_difference": 44.2, "mean_absolute_difference_as_percent_of_the_mean_size": null, "mean_absolute_difference_in_changes_between_members_as_percent_of_their_mean_size": null}, "HISS against r²SCAN": {"on_each_member's_sign": {"agree": 1, "disagree": 0, "too_close_to_tell": 4}, "on_each_pair's_order": {"agree": 3, "disagree": 0, "too_close_to_tell": 7}, "mean_difference": 39.0, "mean_absolute_difference_as_percent_of_the_mean_size": null, "mean_absolute_difference_in_changes_between_members_as_percent_of_their_mean_size": null}}}, {"quantity": "the mean over sites of the level (+2/0) from the conduction edge, in eV", "methods_and_checks": ["Plane-wave PAW DFT, in periodic amorphous cells of about 72 metal atoms that a learned potential quenched and r²SCAN relaxed. r²SCAN found the structures, and the hybrids are single points there. DD-PBE0 has 1/ε∞ of exact exchange, and HISS is a double range-separated hybrid. \"HSE06, relaxed\" is no single point, but has each structure converged again in HSE06. At each charge DFT relaxed starting structures about the site, and for a full shell that stayed there a learned potential proposed more. The lowest form at the site was taken, which needn't be the lowest in the cell. Where hops were searched, it then settled, step by step, into any lower minimum that it reaches with its electrons kept, either over less than 0.2 eV or, if that minimum is no hop away, by a way no higher than its lowest hop. Values are for the settled form unless they say otherwise. At charge 0 only forms with both H on metals were searched, and others may lie lower. At +2, which was searched less widely, the pair is H₂, or one H on metal with a hydroxyl near it. A formation energy has the Fermi level at the conduction edge, counts O from ½O₂ and H from ½H₂ at rest, and has Kumagai and Oba's correction for a charge's images. A level (q/q′) is the Fermi level at which those charges tie. Levels are counted from the same method's conduction edge in the perfect cell, with its atoms at rest, so a negative one is in the gap and a positive one in the band. A site that has no such form, as one that traps nothing, has no value. Two sites of a cell that give the same values, as where they lead to one form, count once. The methods share their sites, so they can agree on a difference that is only the sites' scatter, and the margin is only about one standard error of a difference. From each method's conduction edge, 29 levels lay on average 0.57 eV higher in r²SCAN than in the RPA with G₀W₀'s edge, and 0.40 higher in HSE06 (19 and 14% of G₀W₀'s gap). DD-PBE0's and HISS's differed from the RPA's by 2 and 5% of it (root mean squares), though their gaps are 17% wider. In a larger sample r²SCAN's offset from the RPA was about 60% greater in Ga₂O₃ than in In-rich films, and HSE06's 35% (from seven and eight levels), so both probably understate a fall in levels with Ga. Shallow forms may ionise in a larger cell, and are commonest in films with little Ga. We found no measured thermodynamic level or formation energy of this defect in an amorphous film, so those and their trends with composition are unchecked. HSE06's gap of amorphous InGaZnO₄ is 21% under measured ones, and DD-PBE0's and HISS's are 8 to 9% over."], "members": [{"member": "In:Ga:Zn = 0:1:2, cooled at 30 K/ps", "note": "Over 7 of 7 sites, with a standard error of about 0.12.", "r²SCAN": 0.2, "HSE06": -0.05, "DD-PBE0": -0.56, "HISS": -0.41, "HSE06, relaxed": -0.06}, {"member": "In:Ga:Zn = 1:3:6, cooled at 10 K/ps", "note": "Over 7 of 8 sites, with a standard error of about 0.06.", "r²SCAN": 0.48, "HSE06": 0.25, "DD-PBE0": -0.2, "HISS": -0.13, "HSE06, relaxed": 0.23}, {"member": "In:Ga:Zn = 1:1:2, cooled at 30 K/ps", "note": "Over 8 of 8 sites, with a standard error of about 0.08.", "r²SCAN": 0.57, "HSE06": 0.36, "DD-PBE0": -0.06, "HISS": -0.03, "HSE06, relaxed": 0.33}, {"member": "In:Ga:Zn = 2:1:2, cooled at 10 K/ps", "note": "Over 7 of 7 sites, with a standard error of about 0.04.", "r²SCAN": 0.9, "HSE06": 0.76, "DD-PBE0": 0.4, "HISS": 0.43}, {"member": "In:Ga:Zn = 3:1:2, cooled at 10 K/ps", "note": "Over 7 of 7 sites, with a standard error of about 0.07.", "r²SCAN": 0.99, "HSE06": 0.88, "DD-PBE0": 0.55, "HISS": 0.58, "HSE06, relaxed": 0.84}], "agreement": {"margin": 0.17, "all methods": {"on_each_member's_sign": {"agree": 2, "disagree": 2, "too_close_to_tell": 1}, "on_each_pair's_order": {"agree": 8, "disagree": 0, "too_close_to_tell": 2}}, "HSE06 against r²SCAN": {"on_each_member's_sign": {"agree": 4, "disagree": 0, "too_close_to_tell": 1}, "on_each_pair's_order": {"agree": 8, "disagree": 0, "too_close_to_tell": 2}, "mean_difference": -0.188, "mean_absolute_difference_as_percent_of_the_mean_size": 29.9, "mean_absolute_difference_in_changes_between_members_as_percent_of_their_mean_size": 18.5}, "DD-PBE0 against r²SCAN": {"on_each_member's_sign": {"agree": 2, "disagree": 2, "too_close_to_tell": 1}, "on_each_pair's_order": {"agree": 8, "disagree": 0, "too_close_to_tell": 2}, "mean_difference": -0.602, "mean_absolute_difference_as_percent_of_the_mean_size": 95.9, "mean_absolute_difference_in_changes_between_members_as_percent_of_their_mean_size": 41.0}, "HISS against r²SCAN": {"on_each_member's_sign": {"agree": 2, "disagree": 1, "too_close_to_tell": 2}, "on_each_pair's_order": {"agree": 8, "disagree": 0, "too_close_to_tell": 2}, "mean_difference": -0.54, "mean_absolute_difference_as_percent_of_the_mean_size": 86.0, "mean_absolute_difference_in_changes_between_members_as_percent_of_their_mean_size": 27.0}, "HSE06, relaxed against r²SCAN": {"on_each_member's_sign": {"agree": 3, "disagree": 0, "too_close_to_tell": 1}, "on_each_pair's_order": {"agree": 5, "disagree": 0, "too_close_to_tell": 1}, "mean_difference": -0.225, "mean_absolute_difference_as_percent_of_the_mean_size": 40.2, "mean_absolute_difference_in_changes_between_members_as_percent_of_their_mean_size": 13.8}}}, {"quantity": "the mean over sites of the level (+2/0) from the conduction edge once each charge has made the most downhill of its lowest few hops, if any, in eV", "methods_and_checks": ["Plane-wave PAW DFT, in periodic amorphous cells of about 72 metal atoms that a learned potential quenched and r²SCAN relaxed. r²SCAN found the structures, and the hybrids are single points there. DD-PBE0 has 1/ε∞ of exact exchange, and HISS is a double range-separated hybrid. \"HSE06, relaxed\" is no single point, but has each structure converged again in HSE06. At each charge DFT relaxed starting structures about the site, and for a full shell that stayed there a learned potential proposed more. The lowest form at the site was taken, which needn't be the lowest in the cell. Where hops were searched, it then settled, step by step, into any lower minimum that it reaches with its electrons kept, either over less than 0.2 eV or, if that minimum is no hop away, by a way no higher than its lowest hop. Values are for the settled form unless they say otherwise. At charge 0 only forms with both H on metals were searched, and others may lie lower. At +2, which was searched less widely, the pair is H₂, or one H on metal with a hydroxyl near it. A formation energy has the Fermi level at the conduction edge, counts O from ½O₂ and H from ½H₂ at rest, and has Kumagai and Oba's correction for a charge's images. A level (q/q′) is the Fermi level at which those charges tie. Levels are counted from the same method's conduction edge in the perfect cell, with its atoms at rest, so a negative one is in the gap and a positive one in the band. A site that has no such form, as one that traps nothing, has no value. Two sites of a cell that give the same values, as where they lead to one form, count once. The methods share their sites, so they can agree on a difference that is only the sites' scatter, and the margin is only about one standard error of a difference. From each method's conduction edge, 29 levels lay on average 0.57 eV higher in r²SCAN than in the RPA with G₀W₀'s edge, and 0.40 higher in HSE06 (19 and 14% of G₀W₀'s gap). DD-PBE0's and HISS's differed from the RPA's by 2 and 5% of it (root mean squares), though their gaps are 17% wider. In a larger sample r²SCAN's offset from the RPA was about 60% greater in Ga₂O₃ than in In-rich films, and HSE06's 35% (from seven and eight levels), so both probably understate a fall in levels with Ga. Shallow forms may ionise in a larger cell, and are commonest in films with little Ga. We found no measured thermodynamic level or formation energy of this defect in an amorphous film, so those and their trends with composition are unchecked. HSE06's gap of amorphous InGaZnO₄ is 21% under measured ones, and DD-PBE0's and HISS's are 8 to 9% over."], "members": [{"member": "In:Ga:Zn = 0:1:2, cooled at 30 K/ps", "note": "Over 7 of 7 sites, with a standard error of about 0.11.", "r²SCAN": 0.15, "HSE06": -0.1, "DD-PBE0": -0.6, "HISS": -0.43, "HSE06, relaxed": -0.11}, {"member": "In:Ga:Zn = 1:3:6, cooled at 10 K/ps", "note": "Over 7 of 8 sites, with a standard error of about 0.05.", "r²SCAN": 0.4, "HSE06": 0.17, "DD-PBE0": -0.28, "HISS": -0.2, "HSE06, relaxed": 0.15}, {"member": "In:Ga:Zn = 1:1:2, cooled at 30 K/ps", "note": "Over 8 of 8 sites, with a standard error of about 0.09.", "r²SCAN": 0.49, "HSE06": 0.27, "DD-PBE0": -0.14, "HISS": -0.06, "HSE06, relaxed": 0.24}, {"member": "In:Ga:Zn = 2:1:2, cooled at 10 K/ps", "note": "Over 7 of 7 sites, with a standard error of about 0.06.", "r²SCAN": 0.79, "HSE06": 0.62, "DD-PBE0": 0.27, "HISS": 0.31}, {"member": "In:Ga:Zn = 3:1:2, cooled at 10 K/ps", "note": "Over 7 of 7 sites, with a standard error of about 0.08.", "r²SCAN": 0.93, "HSE06": 0.79, "DD-PBE0": 0.45, "HISS": 0.47, "HSE06, relaxed": 0.75}], "agreement": {"margin": 0.16, "all methods": {"on_each_member's_sign": {"agree": 2, "disagree": 1, "too_close_to_tell": 2}, "on_each_pair's_order": {"agree": 8, "disagree": 0, "too_close_to_tell": 2}}, "HSE06 against r²SCAN": {"on_each_member's_sign": {"agree": 4, "disagree": 0, "too_close_to_tell": 1}, "on_each_pair's_order": {"agree": 8, "disagree": 0, "too_close_to_tell": 2}, "mean_difference": -0.202, "mean_absolute_difference_as_percent_of_the_mean_size": 36.6, "mean_absolute_difference_in_changes_between_members_as_percent_of_their_mean_size": 14.4}, "DD-PBE0 against r²SCAN": {"on_each_member's_sign": {"agree": 2, "disagree": 1, "too_close_to_tell": 2}, "on_each_pair's_order": {"agree": 8, "disagree": 0, "too_close_to_tell": 2}, "mean_difference": -0.612, "mean_absolute_difference_as_percent_of_the_mean_size": 110.9, "mean_absolute_difference_in_changes_between_members_as_percent_of_their_mean_size": 35.9}, "HISS against r²SCAN": {"on_each_member's_sign": {"agree": 2, "disagree": 1, "too_close_to_tell": 2}, "on_each_pair's_order": {"agree": 8, "disagree": 0, "too_close_to_tell": 2}, "mean_difference": -0.534, "mean_absolute_difference_as_percent_of_the_mean_size": 96.7, "mean_absolute_difference_in_changes_between_members_as_percent_of_their_mean_size": 19.5}, "HSE06, relaxed against r²SCAN": {"on_each_member's_sign": {"agree": 2, "disagree": 0, "too_close_to_tell": 2}, "on_each_pair's_order": {"agree": 5, "disagree": 0, "too_close_to_tell": 1}, "mean_difference": -0.235, "mean_absolute_difference_as_percent_of_the_mean_size": 47.7, "mean_absolute_difference_in_changes_between_members_as_percent_of_their_mean_size": 9.9}}}, {"quantity": "the mean over sites of the formation energy at charge +2, in eV", "methods_and_checks": ["Plane-wave PAW DFT, in periodic amorphous cells of about 72 metal atoms that a learned potential quenched and r²SCAN relaxed. r²SCAN found the structures, and the hybrids are single points there. DD-PBE0 has 1/ε∞ of exact exchange, and HISS is a double range-separated hybrid. \"HSE06, relaxed\" is no single point, but has each structure converged again in HSE06. At each charge DFT relaxed starting structures about the site, and for a full shell that stayed there a learned potential proposed more. The lowest form at the site was taken, which needn't be the lowest in the cell. Where hops were searched, it then settled, step by step, into any lower minimum that it reaches with its electrons kept, either over less than 0.2 eV or, if that minimum is no hop away, by a way no higher than its lowest hop. Values are for the settled form unless they say otherwise. At charge 0 only forms with both H on metals were searched, and others may lie lower. At +2, which was searched less widely, the pair is H₂, or one H on metal with a hydroxyl near it. A formation energy has the Fermi level at the conduction edge, counts O from ½O₂ and H from ½H₂ at rest, and has Kumagai and Oba's correction for a charge's images. A level (q/q′) is the Fermi level at which those charges tie. Levels are counted from the same method's conduction edge in the perfect cell, with its atoms at rest, so a negative one is in the gap and a positive one in the band. A site that has no such form, as one that traps nothing, has no value. Two sites of a cell that give the same values, as where they lead to one form, count once. The methods share their sites, so they can agree on a difference that is only the sites' scatter, and the margin is only about one standard error of a difference. From each method's conduction edge, 29 levels lay on average 0.57 eV higher in r²SCAN than in the RPA with G₀W₀'s edge, and 0.40 higher in HSE06 (19 and 14% of G₀W₀'s gap). DD-PBE0's and HISS's differed from the RPA's by 2 and 5% of it (root mean squares), though their gaps are 17% wider. In a larger sample r²SCAN's offset from the RPA was about 60% greater in Ga₂O₃ than in In-rich films, and HSE06's 35% (from seven and eight levels), so both probably understate a fall in levels with Ga. Shallow forms may ionise in a larger cell, and are commonest in films with little Ga. We found no measured thermodynamic level or formation energy of this defect in an amorphous film, so those and their trends with composition are unchecked. HSE06's gap of amorphous InGaZnO₄ is 21% under measured ones, and DD-PBE0's and HISS's are 8 to 9% over."], "members": [{"member": "In:Ga:Zn = 0:1:2, cooled at 30 K/ps", "note": "Over 7 of 7 sites, with a standard error of about 0.24.", "r²SCAN": 3.31, "HSE06": 3.73, "DD-PBE0": 4.78, "HISS": 4.66, "HSE06, relaxed": 3.75}, {"member": "In:Ga:Zn = 1:3:6, cooled at 10 K/ps", "note": "Over 7 of 8 sites, with a standard error of about 0.07.", "r²SCAN": 2.87, "HSE06": 3.2, "DD-PBE0": 4.11, "HISS": 4.12, "HSE06, relaxed": 3.23}, {"member": "In:Ga:Zn = 1:1:2, cooled at 30 K/ps", "note": "Over 8 of 8 sites, with a standard error of about 0.08.", "r²SCAN": 2.57, "HSE06": 2.82, "DD-PBE0": 3.67, "HISS": 3.74, "HSE06, relaxed": 2.88}, {"member": "In:Ga:Zn = 2:1:2, cooled at 10 K/ps", "note": "Over 7 of 7 sites, with a standard error of about 0.17.", "r²SCAN": 2.19, "HSE06": 2.35, "DD-PBE0": 3.07, "HISS": 3.23}, {"member": "In:Ga:Zn = 3:1:2, cooled at 10 K/ps", "note": "Over 7 of 7 sites, with a standard error of about 0.18.", "r²SCAN": 1.98, "HSE06": 2.08, "DD-PBE0": 2.76, "HISS": 2.95, "HSE06, relaxed": 2.15}], "agreement": {"margin": 0.34, "all methods": {"on_each_member's_sign": {"agree": 5, "disagree": 0}, "on_each_pair's_order": {"agree": 8, "disagree": 0, "too_close_to_tell": 2}}, "HSE06 against r²SCAN": {"on_each_member's_sign": {"agree": 5, "disagree": 0}, "on_each_pair's_order": {"agree": 8, "disagree": 0, "too_close_to_tell": 2}, "mean_difference": 0.252, "mean_absolute_difference_as_percent_of_the_mean_size": 9.8, "mean_absolute_difference_in_changes_between_members_as_percent_of_their_mean_size": 24.3}, "DD-PBE0 against r²SCAN": {"on_each_member's_sign": {"agree": 5, "disagree": 0}, "on_each_pair's_order": {"agree": 8, "disagree": 0, "too_close_to_tell": 2}, "mean_difference": 1.09, "mean_absolute_difference_as_percent_of_the_mean_size": 42.3, "mean_absolute_difference_in_changes_between_members_as_percent_of_their_mean_size": 52.1}, "HISS against r²SCAN": {"on_each_member's_sign": {"agree": 5, "disagree": 0}, "on_each_pair's_order": {"agree": 8, "disagree": 0, "too_close_to_tell": 2}, "mean_difference": 1.16, "mean_absolute_difference_as_percent_of_the_mean_size": 44.7, "mean_absolute_difference_in_changes_between_members_as_percent_of_their_mean_size": 29.0}, "HSE06, relaxed against r²SCAN": {"on_each_member's_sign": {"agree": 4, "disagree": 0}, "on_each_pair's_order": {"agree": 5, "disagree": 0, "too_close_to_tell": 1}, "mean_difference": 0.32, "mean_absolute_difference_as_percent_of_the_mean_size": 11.9, "mean_absolute_difference_in_changes_between_members_as_percent_of_their_mean_size": 20.0}}}, {"quantity": "the mean over sites of the formation energy at charge 0, in eV", "methods_and_checks": ["Plane-wave PAW DFT, in periodic amorphous cells of about 72 metal atoms that a learned potential quenched and r²SCAN relaxed. r²SCAN found the structures, and the hybrids are single points there. DD-PBE0 has 1/ε∞ of exact exchange, and HISS is a double range-separated hybrid. \"HSE06, relaxed\" is no single point, but has each structure converged again in HSE06. At each charge DFT relaxed starting structures about the site, and for a full shell that stayed there a learned potential proposed more. The lowest form at the site was taken, which needn't be the lowest in the cell. Where hops were searched, it then settled, step by step, into any lower minimum that it reaches with its electrons kept, either over less than 0.2 eV or, if that minimum is no hop away, by a way no higher than its lowest hop. Values are for the settled form unless they say otherwise. At charge 0 only forms with both H on metals were searched, and others may lie lower. At +2, which was searched less widely, the pair is H₂, or one H on metal with a hydroxyl near it. A formation energy has the Fermi level at the conduction edge, counts O from ½O₂ and H from ½H₂ at rest, and has Kumagai and Oba's correction for a charge's images. A level (q/q′) is the Fermi level at which those charges tie. Levels are counted from the same method's conduction edge in the perfect cell, with its atoms at rest, so a negative one is in the gap and a positive one in the band. A site that has no such form, as one that traps nothing, has no value. Two sites of a cell that give the same values, as where they lead to one form, count once. The methods share their sites, so they can agree on a difference that is only the sites' scatter, and the margin is only about one standard error of a difference. From each method's conduction edge, 29 levels lay on average 0.57 eV higher in r²SCAN than in the RPA with G₀W₀'s edge, and 0.40 higher in HSE06 (19 and 14% of G₀W₀'s gap). DD-PBE0's and HISS's differed from the RPA's by 2 and 5% of it (root mean squares), though their gaps are 17% wider. In a larger sample r²SCAN's offset from the RPA was about 60% greater in Ga₂O₃ than in In-rich films, and HSE06's 35% (from seven and eight levels), so both probably understate a fall in levels with Ga. Shallow forms may ionise in a larger cell, and are commonest in films with little Ga. We found no measured thermodynamic level or formation energy of this defect in an amorphous film, so those and their trends with composition are unchecked. HSE06's gap of amorphous InGaZnO₄ is 21% under measured ones, and DD-PBE0's and HISS's are 8 to 9% over."], "members": [{"member": "In:Ga:Zn = 0:1:2, cooled at 30 K/ps", "note": "Over 7 of 7 sites, with a standard error of about 0.15.", "r²SCAN": 3.7, "HSE06": 3.63, "DD-PBE0": 3.66, "HISS": 3.84, "HSE06, relaxed": 3.63}, {"member": "In:Ga:Zn = 1:3:6, cooled at 10 K/ps", "note": "Over 8 of 8 sites, with a standard error of about 0.14.", "r²SCAN": 3.81, "HSE06": 3.69, "DD-PBE0": 3.7, "HISS": 3.84, "HSE06, relaxed": 3.69}, {"member": "In:Ga:Zn = 1:1:2, cooled at 30 K/ps", "note": "Over 8 of 8 sites, with a standard error of about 0.11.", "r²SCAN": 3.72, "HSE06": 3.54, "DD-PBE0": 3.54, "HISS": 3.68, "HSE06, relaxed": 3.54}, {"member": "In:Ga:Zn = 2:1:2, cooled at 10 K/ps", "note": "Over 7 of 7 sites, with a standard error of about 0.13.", "r²SCAN": 4.0, "HSE06": 3.87, "DD-PBE0": 3.87, "HISS": 4.08, "HSE06, relaxed": 3.86}, {"member": "In:Ga:Zn = 3:1:2, cooled at 10 K/ps", "note": "Over 7 of 7 sites, with a standard error of about 0.14.", "r²SCAN": 3.96, "HSE06": 3.85, "DD-PBE0": 3.85, "HISS": 4.1, "HSE06, relaxed": 3.84}], "agreement": {"margin": 0.21, "all methods": {"on_each_member's_sign": {"agree": 5, "disagree": 0}, "on_each_pair's_order": {"agree": 2, "disagree": 0, "too_close_to_tell": 8}}, "HSE06 against r²SCAN": {"on_each_member's_sign": {"agree": 5, "disagree": 0}, "on_each_pair's_order": {"agree": 4, "disagree": 0, "too_close_to_tell": 6}, "mean_difference": -0.122, "mean_absolute_difference_as_percent_of_the_mean_size": 3.2, "mean_absolute_difference_in_changes_between_members_as_percent_of_their_mean_size": null}, "DD-PBE0 against r²SCAN": {"on_each_member's_sign": {"agree": 5, "disagree": 0}, "on_each_pair's_order": {"agree": 2, "disagree": 0, "too_close_to_tell": 8}, "mean_difference": -0.114, "mean_absolute_difference_as_percent_of_the_mean_size": 3.0, "mean_absolute_difference_in_changes_between_members_as_percent_of_their_mean_size": null}, "HISS against r²SCAN": {"on_each_member's_sign": {"agree": 5, "disagree": 0}, "on_each_pair's_order": {"agree": 4, "disagree": 0, "too_close_to_tell": 6}, "mean_difference": 0.07, "mean_absolute_difference_as_percent_of_the_mean_size": 2.2, "mean_absolute_difference_in_changes_between_members_as_percent_of_their_mean_size": null}, "HSE06, relaxed against r²SCAN": {"on_each_member's_sign": {"agree": 5, "disagree": 0}, "on_each_pair's_order": {"agree": 3, "disagree": 0, "too_close_to_tell": 7}, "mean_difference": -0.126, "mean_absolute_difference_as_percent_of_the_mean_size": 3.3, "mean_absolute_difference_in_changes_between_members_as_percent_of_their_mean_size": null}}}, {"quantity": "the mean over sites of the energy of filling the same site's vacancy from H₂, from charge 0 to 0, for each H and with electrons at the conduction edge, in eV", "methods_and_checks": ["Plane-wave PAW DFT, in periodic amorphous cells of about 72 metal atoms that a learned potential quenched and r²SCAN relaxed. r²SCAN found the structures, and the hybrids are single points there. DD-PBE0 has 1/ε∞ of exact exchange, and HISS is a double range-separated hybrid. \"HSE06, relaxed\" is no single point, but has each structure converged again in HSE06. At each charge DFT relaxed starting structures about the site, and for a full shell that stayed there a learned potential proposed more. The lowest form at the site was taken, which needn't be the lowest in the cell. Where hops were searched, it then settled, step by step, into any lower minimum that it reaches with its electrons kept, either over less than 0.2 eV or, if that minimum is no hop away, by a way no higher than its lowest hop. Values are for the settled form unless they say otherwise. At charge 0 only forms with both H on metals were searched, and others may lie lower. At +2, which was searched less widely, the pair is H₂, or one H on metal with a hydroxyl near it. A formation energy has the Fermi level at the conduction edge, counts O from ½O₂ and H from ½H₂ at rest, and has Kumagai and Oba's correction for a charge's images. A level (q/q′) is the Fermi level at which those charges tie. Levels are counted from the same method's conduction edge in the perfect cell, with its atoms at rest, so a negative one is in the gap and a positive one in the band. A site that has no such form, as one that traps nothing, has no value. Two sites of a cell that give the same values, as where they lead to one form, count once. The methods share their sites, so they can agree on a difference that is only the sites' scatter, and the margin is only about one standard error of a difference. From each method's conduction edge, 29 levels lay on average 0.57 eV higher in r²SCAN than in the RPA with G₀W₀'s edge, and 0.40 higher in HSE06 (19 and 14% of G₀W₀'s gap). DD-PBE0's and HISS's differed from the RPA's by 2 and 5% of it (root mean squares), though their gaps are 17% wider. In a larger sample r²SCAN's offset from the RPA was about 60% greater in Ga₂O₃ than in In-rich films, and HSE06's 35% (from seven and eight levels), so both probably understate a fall in levels with Ga. Shallow forms may ionise in a larger cell, and are commonest in films with little Ga. We found no measured thermodynamic level or formation energy of this defect in an amorphous film, so those and their trends with composition are unchecked. HSE06's gap of amorphous InGaZnO₄ is 21% under measured ones, and DD-PBE0's and HISS's are 8 to 9% over."], "members": [{"member": "In:Ga:Zn = 0:1:2, cooled at 30 K/ps", "note": "Over 6 of 7 sites, with a standard error of about 0.10.", "r²SCAN": -0.03, "HSE06": 0.01, "DD-PBE0": -0.03, "HISS": -0.08, "HSE06, relaxed": 0.01}, {"member": "In:Ga:Zn = 1:3:6, cooled at 10 K/ps", "note": "Over 7 of 8 sites, with a standard error of about 0.09.", "r²SCAN": 0.03, "HSE06": 0.06, "DD-PBE0": 0.02, "HISS": -0.09, "HSE06, relaxed": 0.06}, {"member": "In:Ga:Zn = 1:1:2, cooled at 30 K/ps", "note": "Over 7 of 8 sites, with a standard error of about 0.07.", "r²SCAN": 0.13, "HSE06": 0.15, "DD-PBE0": 0.11, "HISS": 0.0, "HSE06, relaxed": 0.15}, {"member": "In:Ga:Zn = 2:1:2, cooled at 10 K/ps", "note": "Over 7 of 7 sites, with a standard error of about 0.08.", "r²SCAN": 0.12, "HSE06": 0.17, "DD-PBE0": 0.15, "HISS": 0.07, "HSE06, relaxed": 0.17}, {"member": "In:Ga:Zn = 3:1:2, cooled at 10 K/ps", "note": "Over 6 of 7 sites, with a standard error of about 0.11.", "r²SCAN": 0.26, "HSE06": 0.33, "DD-PBE0": 0.32, "HISS": 0.25, "HSE06, relaxed": 0.33}], "agreement": {"margin": 0.15, "all methods": {"on_each_member's_sign": {"agree": 1, "disagree": 0, "too_close_to_tell": 4}, "on_each_pair's_order": {"agree": 2, "disagree": 0, "too_close_to_tell": 8}}, "HSE06 against r²SCAN": {"on_each_member's_sign": {"agree": 1, "disagree": 0, "too_close_to_tell": 4}, "on_each_pair's_order": {"agree": 2, "disagree": 0, "too_close_to_tell": 8}, "mean_difference": 0.042, "mean_absolute_difference_as_percent_of_the_mean_size": null, "mean_absolute_difference_in_changes_between_members_as_percent_of_their_mean_size": null}, "DD-PBE0 against r²SCAN": {"on_each_member's_sign": {"agree": 1, "disagree": 0, "too_close_to_tell": 4}, "on_each_pair's_order": {"agree": 2, "disagree": 0, "too_close_to_tell": 8}, "mean_difference": 0.012, "mean_absolute_difference_as_percent_of_the_mean_size": null, "mean_absolute_difference_in_changes_between_members_as_percent_of_their_mean_size": null}, "HISS against r²SCAN": {"on_each_member's_sign": {"agree": 1, "disagree": 0, "too_close_to_tell": 4}, "on_each_pair's_order": {"agree": 2, "disagree": 0, "too_close_to_tell": 8}, "mean_difference": -0.072, "mean_absolute_difference_as_percent_of_the_mean_size": null, "mean_absolute_difference_in_changes_between_members_as_percent_of_their_mean_size": null}, "HSE06, relaxed against r²SCAN": {"on_each_member's_sign": {"agree": 1, "disagree": 0, "too_close_to_tell": 4}, "on_each_pair's_order": {"agree": 2, "disagree": 0, "too_close_to_tell": 8}, "mean_difference": 0.042, "mean_absolute_difference_as_percent_of_the_mean_size": null, "mean_absolute_difference_in_changes_between_members_as_percent_of_their_mean_size": null}}}, {"quantity": "the mean over sites of the energy of filling the same site's vacancy from H₂, from charge +2 to 0, for each H and with electrons at the conduction edge, in eV", "methods_and_checks": ["Plane-wave PAW DFT, in periodic amorphous cells of about 72 metal atoms that a learned potential quenched and r²SCAN relaxed. r²SCAN found the structures, and the hybrids are single points there. DD-PBE0 has 1/ε∞ of exact exchange, and HISS is a double range-separated hybrid. \"HSE06, relaxed\" is no single point, but has each structure converged again in HSE06. At each charge DFT relaxed starting structures about the site, and for a full shell that stayed there a learned potential proposed more. The lowest form at the site was taken, which needn't be the lowest in the cell. Where hops were searched, it then settled, step by step, into any lower minimum that it reaches with its electrons kept, either over less than 0.2 eV or, if that minimum is no hop away, by a way no higher than its lowest hop. Values are for the settled form unless they say otherwise. At charge 0 only forms with both H on metals were searched, and others may lie lower. At +2, which was searched less widely, the pair is H₂, or one H on metal with a hydroxyl near it. A formation energy has the Fermi level at the conduction edge, counts O from ½O₂ and H from ½H₂ at rest, and has Kumagai and Oba's correction for a charge's images. A level (q/q′) is the Fermi level at which those charges tie. Levels are counted from the same method's conduction edge in the perfect cell, with its atoms at rest, so a negative one is in the gap and a positive one in the band. A site that has no such form, as one that traps nothing, has no value. Two sites of a cell that give the same values, as where they lead to one form, count once. The methods share their sites, so they can agree on a difference that is only the sites' scatter, and the margin is only about one standard error of a difference. From each method's conduction edge, 29 levels lay on average 0.57 eV higher in r²SCAN than in the RPA with G₀W₀'s edge, and 0.40 higher in HSE06 (19 and 14% of G₀W₀'s gap). DD-PBE0's and HISS's differed from the RPA's by 2 and 5% of it (root mean squares), though their gaps are 17% wider. In a larger sample r²SCAN's offset from the RPA was about 60% greater in Ga₂O₃ than in In-rich films, and HSE06's 35% (from seven and eight levels), so both probably understate a fall in levels with Ga. Shallow forms may ionise in a larger cell, and are commonest in films with little Ga. We found no measured thermodynamic level or formation energy of this defect in an amorphous film, so those and their trends with composition are unchecked. HSE06's gap of amorphous InGaZnO₄ is 21% under measured ones, and DD-PBE0's and HISS's are 8 to 9% over."], "members": [{"member": "In:Ga:Zn = 0:1:2, cooled at 30 K/ps", "note": "Over 6 of 7 sites, with a standard error of about 0.14.", "r²SCAN": -0.18, "HSE06": -0.42, "DD-PBE0": -0.96, "HISS": -0.84, "HSE06, relaxed": -0.43}, {"member": "In:Ga:Zn = 1:3:6, cooled at 10 K/ps", "note": "Over 7 of 8 sites, with a standard error of about 0.11.", "r²SCAN": 0.04, "HSE06": -0.18, "DD-PBE0": -0.65, "HISS": -0.59, "HSE06, relaxed": -0.2}, {"member": "In:Ga:Zn = 1:1:2, cooled at 30 K/ps", "note": "Over 8 of 8 sites, with a standard error of about 0.10.", "r²SCAN": 0.09, "HSE06": -0.14, "DD-PBE0": -0.59, "HISS": -0.61, "HSE06, relaxed": -0.17}, {"member": "In:Ga:Zn = 2:1:2, cooled at 10 K/ps", "note": "Over 6 of 7 sites, with a standard error of about 0.12.", "r²SCAN": 0.34, "HSE06": 0.21, "DD-PBE0": -0.16, "HISS": -0.19, "HSE06, relaxed": 0.17}, {"member": "In:Ga:Zn = 3:1:2, cooled at 10 K/ps", "note": "Over 6 of 7 sites, with a standard error of about 0.10.", "r²SCAN": 0.46, "HSE06": 0.34, "DD-PBE0": -0.01, "HISS": -0.06, "HSE06, relaxed": 0.31}], "agreement": {"margin": 0.2, "all methods": {"on_each_member's_sign": {"agree": 0, "disagree": 0, "too_close_to_tell": 5}, "on_each_pair's_order": {"agree": 8, "disagree": 0, "too_close_to_tell": 2}}, "HSE06 against r²SCAN": {"on_each_member's_sign": {"agree": 2, "disagree": 0, "too_close_to_tell": 3}, "on_each_pair's_order": {"agree": 8, "disagree": 0, "too_close_to_tell": 2}, "mean_difference": -0.188, "mean_absolute_difference_as_percent_of_the_mean_size": 84.7, "mean_absolute_difference_in_changes_between_members_as_percent_of_their_mean_size": 21.5}, "DD-PBE0 against r²SCAN": {"on_each_member's_sign": {"agree": 0, "disagree": 0, "too_close_to_tell": 5}, "on_each_pair's_order": {"agree": 8, "disagree": 0, "too_close_to_tell": 2}, "mean_difference": -0.624, "mean_absolute_difference_as_percent_of_the_mean_size": 281.1, "mean_absolute_difference_in_changes_between_members_as_percent_of_their_mean_size": 51.3}, "HISS against r²SCAN": {"on_each_member's_sign": {"agree": 0, "disagree": 0, "too_close_to_tell": 5}, "on_each_pair's_order": {"agree": 8, "disagree": 0, "too_close_to_tell": 2}, "mean_difference": -0.608, "mean_absolute_difference_as_percent_of_the_mean_size": 273.9, "mean_absolute_difference_in_changes_between_members_as_percent_of_their_mean_size": 31.0}, "HSE06, relaxed against r²SCAN": {"on_each_member's_sign": {"agree": 1, "disagree": 0, "too_close_to_tell": 4}, "on_each_pair's_order": {"agree": 8, "disagree": 0, "too_close_to_tell": 2}, "mean_difference": -0.214, "mean_absolute_difference_as_percent_of_the_mean_size": 96.4, "mean_absolute_difference_in_changes_between_members_as_percent_of_their_mean_size": 19.0}}}, {"quantity": "the mean over sites of the barrier of the lowest hop found at charge 0 (H moves among the metals), in eV", "methods_and_checks": ["Plane-wave PAW DFT, in periodic amorphous cells of about 72 metal atoms that a learned potential quenched and r²SCAN relaxed. r²SCAN found the structures, and the hybrids are single points there. DD-PBE0 has 1/ε∞ of exact exchange, and HISS is a double range-separated hybrid. \"HSE06, relaxed\" is no single point, but has each structure converged again in HSE06. At each charge DFT relaxed starting structures about the site, and for a full shell that stayed there a learned potential proposed more. The lowest form at the site was taken, which needn't be the lowest in the cell. Where hops were searched, it then settled, step by step, into any lower minimum that it reaches with its electrons kept, either over less than 0.2 eV or, if that minimum is no hop away, by a way no higher than its lowest hop. Values are for the settled form unless they say otherwise. At charge 0 only forms with both H on metals were searched, and others may lie lower. At +2, which was searched less widely, the pair is H₂, or one H on metal with a hydroxyl near it. A hop moves an O or H by over 1.5 Å to another site, or changes what an H is bonded to. It keeps any trapped electrons at every minimum and saddle on its way, and in r²SCAN has a barrier back of at least 0.15 eV. Its barrier is r²SCAN's highest saddle over the start, with no zero-point energy or correction for images. Where it has several, those within 0.1 eV of that one were tested too, and some lower ones, as where its prefactor is large. Its rate adds the waiting time over any of them that lengthens the wait by a quarter or more in some method. An untested one may still be the slowest. A rate is along that one way, and counts no time in any minimum but the start. A hop's end may fall further. A single hop may be undone, so these aren't the activation energies of diffusion. A hop is a site's lowest of its sort in r²SCAN, even where the defect would sooner ionise. A site has no value where none of that sort was converged, and may have none where its search suggests a lower one, so those that have one needn't be typical. Nor has it one in a method in which the hop is shallow, with a filled level at its start or a counted saddle over the conduction edge or within 0.3 eV of it. Two sites of a cell that give the same values, as where they lead to one form, count once. The methods share their sites, so they can agree on a difference that is only the sites' scatter, and the margin is only about one standard error of a difference. Against the RPA at the same structures, 36 barriers of defects with H were on average 12% lower in r²SCAN, and 7 to 8% in HSE06 and DD-PBE0, while HISS's scattered by 12%. For 24 of bare vacancies, the root mean square difference was 5% in HSE06 and DD-PBE0, 10% in r²SCAN and 14% in HISS. Converged again in cells eight times as large, in r²SCAN at the lower cutoff, 61 barriers moved by 0.10 eV (root mean square; 12% of their mean), and most where the defect rearranges the film widely. Nine more had saddles whose filled level lay over r²SCAN's conduction edge or within 0.3 eV of it, and at least four of those ionised. Even with their electrons kept at the defect, the nine fell by 25% on average (17% in HSE06 at those structures), and two by over 75%. We found no measured barrier or rate that is known to be this defect's, so these values are unchecked. Models of films' anneals and transistors' drift that were built on like calculations have missed their tests against measurements."], "members": [{"member": "In:Ga:Zn = 0:1:2, cooled at 30 K/ps", "note": "Over 6 of 7 sites, with a standard error of about 0.13.", "r²SCAN": 0.59, "HSE06": 0.63, "DD-PBE0": 0.66, "HISS": 0.71, "HSE06, relaxed": 0.63}, {"member": "In:Ga:Zn = 1:3:6, cooled at 10 K/ps", "note": "Over 8 of 8 sites, with a standard error of about 0.11.", "r²SCAN": 0.75, "HSE06": 0.8, "DD-PBE0": 0.82, "HISS": 0.88, "HSE06, relaxed": 0.8}, {"member": "In:Ga:Zn = 1:1:2, cooled at 30 K/ps", "note": "Over 8 of 8 sites, with a standard error of about 0.14. In r²SCAN the defect would probably ionise first at 1 of them.", "r²SCAN": 0.85, "HSE06": 0.92, "DD-PBE0": 0.94, "HISS": 1.03, "HSE06, relaxed": 0.91}, {"member": "In:Ga:Zn = 2:1:2, cooled at 10 K/ps", "note": "Over 6 of 7 sites, with a standard error of about 0.07.", "r²SCAN": 0.54, "HSE06": 0.55, "DD-PBE0": 0.56, "HISS": 0.61, "HSE06, relaxed": 0.55}, {"member": "In:Ga:Zn = 3:1:2, cooled at 10 K/ps", "note": "Over 5 of 7 sites, with a standard error of about 0.11.", "r²SCAN": 0.68, "HSE06": 0.62, "DD-PBE0": 0.62, "HISS": 0.6, "HSE06, relaxed": 0.63}], "agreement": {"margin": 0.2, "all methods": {"on_each_member's_sign": {"agree": 5, "disagree": 0}, "on_each_pair's_order": {"agree": 3, "disagree": 0, "too_close_to_tell": 7}}, "HSE06 against r²SCAN": {"on_each_member's_sign": {"agree": 5, "disagree": 0}, "on_each_pair's_order": {"agree": 3, "disagree": 0, "too_close_to_tell": 7}, "mean_difference": 0.022, "mean_absolute_difference_as_percent_of_the_mean_size": 6.7, "mean_absolute_difference_in_changes_between_members_as_percent_of_their_mean_size": null}, "DD-PBE0 against r²SCAN": {"on_each_member's_sign": {"agree": 5, "disagree": 0}, "on_each_pair's_order": {"agree": 3, "disagree": 0, "too_close_to_tell": 7}, "mean_difference": 0.038, "mean_absolute_difference_as_percent_of_the_mean_size": 9.1, "mean_absolute_difference_in_changes_between_members_as_percent_of_their_mean_size": null}, "HISS against r²SCAN": {"on_each_member's_sign": {"agree": 5, "disagree": 0}, "on_each_pair's_order": {"agree": 3, "disagree": 0, "too_close_to_tell": 7}, "mean_difference": 0.084, "mean_absolute_difference_as_percent_of_the_mean_size": 17.0, "mean_absolute_difference_in_changes_between_members_as_percent_of_their_mean_size": null}, "HSE06, relaxed against r²SCAN": {"on_each_member's_sign": {"agree": 5, "disagree": 0}, "on_each_pair's_order": {"agree": 3, "disagree": 0, "too_close_to_tell": 7}, "mean_difference": 0.022, "mean_absolute_difference_as_percent_of_the_mean_size": 6.2, "mean_absolute_difference_in_changes_between_members_as_percent_of_their_mean_size": null}}}, {"quantity": "the mean over sites of log10 of the rate per second of the lowest hop found at charge 0 (H moves among the metals), at 400 °C", "methods_and_checks": ["Plane-wave PAW DFT, in periodic amorphous cells of about 72 metal atoms that a learned potential quenched and r²SCAN relaxed. r²SCAN found the structures, and the hybrids are single points there. DD-PBE0 has 1/ε∞ of exact exchange, and HISS is a double range-separated hybrid. \"HSE06, relaxed\" is no single point, but has each structure converged again in HSE06. At each charge DFT relaxed starting structures about the site, and for a full shell that stayed there a learned potential proposed more. The lowest form at the site was taken, which needn't be the lowest in the cell. Where hops were searched, it then settled, step by step, into any lower minimum that it reaches with its electrons kept, either over less than 0.2 eV or, if that minimum is no hop away, by a way no higher than its lowest hop. Values are for the settled form unless they say otherwise. At charge 0 only forms with both H on metals were searched, and others may lie lower. At +2, which was searched less widely, the pair is H₂, or one H on metal with a hydroxyl near it. A hop moves an O or H by over 1.5 Å to another site, or changes what an H is bonded to. It keeps any trapped electrons at every minimum and saddle on its way, and in r²SCAN has a barrier back of at least 0.15 eV. Its barrier is r²SCAN's highest saddle over the start, with no zero-point energy or correction for images. Where it has several, those within 0.1 eV of that one were tested too, and some lower ones, as where its prefactor is large. Its rate adds the waiting time over any of them that lengthens the wait by a quarter or more in some method. An untested one may still be the slowest. A rate is along that one way, and counts no time in any minimum but the start. A hop's end may fall further. A single hop may be undone, so these aren't the activation energies of diffusion. A hop is a site's lowest of its sort in r²SCAN, even where the defect would sooner ionise. A site has no value where none of that sort was converged, and may have none where its search suggests a lower one, so those that have one needn't be typical. Nor has it one in a method in which the hop is shallow, with a filled level at its start or a counted saddle over the conduction edge or within 0.3 eV of it. Rates are from harmonic transition-state theory with quantum modes and no thermal expansion, times Skodje and Truhlar's tunnelling factor for a parabolic barrier. A prefactor is one saddle's rate divided by exp(−barrier/kT), so it includes the zero-point energy, which the barrier leaves out. Every method's rate has r²SCAN's prefactor, in which any other mode within 15 cm⁻¹ of zero counts as 15. Two sites of a cell that give the same values, as where they lead to one form, count once. The methods share their sites, so they can agree on a difference that is only the sites' scatter, and the margin is only about one standard error of a difference. Against the RPA at the same structures, 36 barriers of defects with H were on average 12% lower in r²SCAN, and 7 to 8% in HSE06 and DD-PBE0, while HISS's scattered by 12%. For 24 of bare vacancies, the root mean square difference was 5% in HSE06 and DD-PBE0, 10% in r²SCAN and 14% in HISS. Converged again in cells eight times as large, in r²SCAN at the lower cutoff, 61 barriers moved by 0.10 eV (root mean square; 12% of their mean), and most where the defect rearranges the film widely. Nine more had saddles whose filled level lay over r²SCAN's conduction edge or within 0.3 eV of it, and at least four of those ionised. Even with their electrons kept at the defect, the nine fell by 25% on average (17% in HSE06 at those structures), and two by over 75%. We found no measured barrier or rate that is known to be this defect's, so these values are unchecked. Models of films' anneals and transistors' drift that were built on like calculations have missed their tests against measurements."], "members": [{"member": "In:Ga:Zn = 0:1:2, cooled at 30 K/ps", "note": "Over 6 of 7 sites, with a standard error of about 0.54.", "r²SCAN": 9.0, "HSE06": 8.7, "DD-PBE0": 8.5, "HISS": 8.2, "HSE06, relaxed": 8.7}, {"member": "In:Ga:Zn = 1:3:6, cooled at 10 K/ps", "note": "Over 8 of 8 sites, with a standard error of about 0.74.", "r²SCAN": 7.7, "HSE06": 7.4, "DD-PBE0": 7.2, "HISS": 6.8, "HSE06, relaxed": 7.4}, {"member": "In:Ga:Zn = 1:1:2, cooled at 30 K/ps", "note": "Over 8 of 8 sites, with a standard error of about 1.10. In r²SCAN the defect would probably ionise first at 1 of them.", "r²SCAN": 7.0, "HSE06": 6.6, "DD-PBE0": 6.4, "HISS": 5.8, "HSE06, relaxed": 6.6}, {"member": "In:Ga:Zn = 2:1:2, cooled at 10 K/ps", "note": "Over 5 of 7 sites, with a standard error of about 0.66.", "r²SCAN": 8.9, "HSE06": 8.8, "DD-PBE0": 8.8, "HISS": 8.3, "HSE06, relaxed": 8.8}, {"member": "In:Ga:Zn = 3:1:2, cooled at 10 K/ps", "note": "Over 5 of 7 sites, with a standard error of about 1.03.", "r²SCAN": 6.8, "HSE06": 7.5, "DD-PBE0": 7.5, "HISS": 7.8, "HSE06, relaxed": 7.4}], "agreement": {"margin": 1.55, "all methods": {"on_each_member's_sign": {"agree": 5, "disagree": 0}, "on_each_pair's_order": {"agree": 2, "disagree": 0, "too_close_to_tell": 8}}, "HSE06 against r²SCAN": {"on_each_member's_sign": {"agree": 5, "disagree": 0}, "on_each_pair's_order": {"agree": 2, "disagree": 0, "too_close_to_tell": 8}, "mean_difference": -0.08, "mean_absolute_difference_as_percent_of_the_mean_size": 4.6, "mean_absolute_difference_in_changes_between_members_as_percent_of_their_mean_size": null}, "DD-PBE0 against r²SCAN": {"on_each_member's_sign": {"agree": 5, "disagree": 0}, "on_each_pair's_order": {"agree": 2, "disagree": 0, "too_close_to_tell": 8}, "mean_difference": -0.2, "mean_absolute_difference_as_percent_of_the_mean_size": 6.1, "mean_absolute_difference_in_changes_between_members_as_percent_of_their_mean_size": null}, "HISS against r²SCAN": {"on_each_member's_sign": {"agree": 5, "disagree": 0}, "on_each_pair's_order": {"agree": 2, "disagree": 0, "too_close_to_tell": 8}, "mean_difference": -0.5, "mean_absolute_difference_as_percent_of_the_mean_size": 11.4, "mean_absolute_difference_in_changes_between_members_as_percent_of_their_mean_size": null}, "HSE06, relaxed against r²SCAN": {"on_each_member's_sign": {"agree": 5, "disagree": 0}, "on_each_pair's_order": {"agree": 2, "disagree": 0, "too_close_to_tell": 8}, "mean_difference": -0.1, "mean_absolute_difference_as_percent_of_the_mean_size": 4.3, "mean_absolute_difference_in_changes_between_members_as_percent_of_their_mean_size": null}}}, {"quantity": "the mean over sites of the barrier of the lowest hop found at charge 0 (from two H on metals to one H on metal and a hydroxyl), in eV", "methods_and_checks": ["Plane-wave PAW DFT, in periodic amorphous cells of about 72 metal atoms that a learned potential quenched and r²SCAN relaxed. r²SCAN found the structures, and the hybrids are single points there. DD-PBE0 has 1/ε∞ of exact exchange, and HISS is a double range-separated hybrid. \"HSE06, relaxed\" is no single point, but has each structure converged again in HSE06. At each charge DFT relaxed starting structures about the site, and for a full shell that stayed there a learned potential proposed more. The lowest form at the site was taken, which needn't be the lowest in the cell. Where hops were searched, it then settled, step by step, into any lower minimum that it reaches with its electrons kept, either over less than 0.2 eV or, if that minimum is no hop away, by a way no higher than its lowest hop. Values are for the settled form unless they say otherwise. At charge 0 only forms with both H on metals were searched, and others may lie lower. At +2, which was searched less widely, the pair is H₂, or one H on metal with a hydroxyl near it. A hop moves an O or H by over 1.5 Å to another site, or changes what an H is bonded to. It keeps any trapped electrons at every minimum and saddle on its way, and in r²SCAN has a barrier back of at least 0.15 eV. Its barrier is r²SCAN's highest saddle over the start, with no zero-point energy or correction for images. Where it has several, those within 0.1 eV of that one were tested too, and some lower ones, as where its prefactor is large. Its rate adds the waiting time over any of them that lengthens the wait by a quarter or more in some method. An untested one may still be the slowest. A rate is along that one way, and counts no time in any minimum but the start. A hop's end may fall further. A single hop may be undone, so these aren't the activation energies of diffusion. A hop is a site's lowest of its sort in r²SCAN, even where the defect would sooner ionise. A site has no value where none of that sort was converged, and may have none where its search suggests a lower one, so those that have one needn't be typical. Nor has it one in a method in which the hop is shallow, with a filled level at its start or a counted saddle over the conduction edge or within 0.3 eV of it. Two sites of a cell that give the same values, as where they lead to one form, count once. The methods share their sites, so they can agree on a difference that is only the sites' scatter, and the margin is only about one standard error of a difference. Against the RPA at the same structures, 36 barriers of defects with H were on average 12% lower in r²SCAN, and 7 to 8% in HSE06 and DD-PBE0, while HISS's scattered by 12%. For 24 of bare vacancies, the root mean square difference was 5% in HSE06 and DD-PBE0, 10% in r²SCAN and 14% in HISS. Converged again in cells eight times as large, in r²SCAN at the lower cutoff, 61 barriers moved by 0.10 eV (root mean square; 12% of their mean), and most where the defect rearranges the film widely. Nine more had saddles whose filled level lay over r²SCAN's conduction edge or within 0.3 eV of it, and at least four of those ionised. Even with their electrons kept at the defect, the nine fell by 25% on average (17% in HSE06 at those structures), and two by over 75%. We found no measured barrier or rate that is known to be this defect's, so these values are unchecked. Models of films' anneals and transistors' drift that were built on like calculations have missed their tests against measurements."], "members": [{"member": "In:Ga:Zn = 0:1:2, cooled at 30 K/ps", "note": "Over 7 of 7 sites, with a standard error of about 0.13.", "r²SCAN": 1.45, "HSE06": 1.53, "DD-PBE0": 1.6, "HISS": 1.75, "HSE06, relaxed": 1.52}, {"member": "In:Ga:Zn = 1:3:6, cooled at 10 K/ps", "note": "Over 7 of 8 sites, with a standard error of about 0.16.", "r²SCAN": 1.16, "HSE06": 1.21, "DD-PBE0": 1.26, "HISS": 1.43, "HSE06, relaxed": 1.21}, {"member": "In:Ga:Zn = 1:1:2, cooled at 30 K/ps", "note": "Over 7 of 8 sites, with a standard error of about 0.17. In r²SCAN the defect would probably ionise first at 1 of them.", "r²SCAN": 1.03, "HSE06": 1.1, "DD-PBE0": 1.15, "HISS": 1.32, "HSE06, relaxed": 1.11}, {"member": "In:Ga:Zn = 2:1:2, cooled at 10 K/ps", "note": "Over 7 of 7 sites, with a standard error of about 0.14. In r²SCAN the hop is shallow at 3 of them, where a larger cell would probably lower its barrier.", "HSE06": 1.26, "DD-PBE0": 1.29, "HISS": 1.45, "HSE06, relaxed": 1.27}, {"member": "In:Ga:Zn = 3:1:2, cooled at 10 K/ps", "note": "Over 6 of 7 sites, with a standard error of about 0.11. In r²SCAN the defect would probably ionise first at 1 of them, and the hop is shallow at 2 of them, where a larger cell would probably lower its barrier.", "HSE06": 1.16, "DD-PBE0": 1.18, "HISS": 1.32, "HSE06, relaxed": 1.17}], "agreement": {"margin": 0.25, "all methods": {"on_each_member's_sign": {"agree": 5, "disagree": 0}, "on_each_pair's_order": {"agree": 3, "disagree": 0, "too_close_to_tell": 7}}, "DD-PBE0 against HSE06": {"on_each_member's_sign": {"agree": 5, "disagree": 0}, "on_each_pair's_order": {"agree": 4, "disagree": 0, "too_close_to_tell": 6}, "mean_difference": 0.044, "mean_absolute_difference_as_percent_of_the_mean_size": 3.5, "mean_absolute_difference_in_changes_between_members_as_percent_of_their_mean_size": null}, "HISS against HSE06": {"on_each_member's_sign": {"agree": 5, "disagree": 0}, "on_each_pair's_order": {"agree": 4, "disagree": 0, "too_close_to_tell": 6}, "mean_difference": 0.202, "mean_absolute_difference_as_percent_of_the_mean_size": 16.1, "mean_absolute_difference_in_changes_between_members_as_percent_of_their_mean_size": null}, "HSE06, relaxed against HSE06": {"on_each_member's_sign": {"agree": 5, "disagree": 0}, "on_each_pair's_order": {"agree": 3, "disagree": 0, "too_close_to_tell": 7}, "mean_difference": 0.004, "mean_absolute_difference_as_percent_of_the_mean_size": 0.6, "mean_absolute_difference_in_changes_between_members_as_percent_of_their_mean_size": null}, "r²SCAN against HSE06": {"on_each_member's_sign": {"agree": 3, "disagree": 0}, "on_each_pair's_order": {"agree": 2, "disagree": 0, "too_close_to_tell": 1}, "mean_difference": -0.0667, "mean_absolute_difference_as_percent_of_the_mean_size": 5.2, "mean_absolute_difference_in_changes_between_members_as_percent_of_their_mean_size": 7.0}}}, {"quantity": "the mean over sites of log10 of the rate per second of the lowest hop found at charge 0 (from two H on metals to one H on metal and a hydroxyl), at 400 °C", "methods_and_checks": ["Plane-wave PAW DFT, in periodic amorphous cells of about 72 metal atoms that a learned potential quenched and r²SCAN relaxed. r²SCAN found the structures, and the hybrids are single points there. DD-PBE0 has 1/ε∞ of exact exchange, and HISS is a double range-separated hybrid. \"HSE06, relaxed\" is no single point, but has each structure converged again in HSE06. At each charge DFT relaxed starting structures about the site, and for a full shell that stayed there a learned potential proposed more. The lowest form at the site was taken, which needn't be the lowest in the cell. Where hops were searched, it then settled, step by step, into any lower minimum that it reaches with its electrons kept, either over less than 0.2 eV or, if that minimum is no hop away, by a way no higher than its lowest hop. Values are for the settled form unless they say otherwise. At charge 0 only forms with both H on metals were searched, and others may lie lower. At +2, which was searched less widely, the pair is H₂, or one H on metal with a hydroxyl near it. A hop moves an O or H by over 1.5 Å to another site, or changes what an H is bonded to. It keeps any trapped electrons at every minimum and saddle on its way, and in r²SCAN has a barrier back of at least 0.15 eV. Its barrier is r²SCAN's highest saddle over the start, with no zero-point energy or correction for images. Where it has several, those within 0.1 eV of that one were tested too, and some lower ones, as where its prefactor is large. Its rate adds the waiting time over any of them that lengthens the wait by a quarter or more in some method. An untested one may still be the slowest. A rate is along that one way, and counts no time in any minimum but the start. A hop's end may fall further. A single hop may be undone, so these aren't the activation energies of diffusion. A hop is a site's lowest of its sort in r²SCAN, even where the defect would sooner ionise. A site has no value where none of that sort was converged, and may have none where its search suggests a lower one, so those that have one needn't be typical. Nor has it one in a method in which the hop is shallow, with a filled level at its start or a counted saddle over the conduction edge or within 0.3 eV of it. Rates are from harmonic transition-state theory with quantum modes and no thermal expansion, times Skodje and Truhlar's tunnelling factor for a parabolic barrier. A prefactor is one saddle's rate divided by exp(−barrier/kT), so it includes the zero-point energy, which the barrier leaves out. Every method's rate has r²SCAN's prefactor, in which any other mode within 15 cm⁻¹ of zero counts as 15. Two sites of a cell that give the same values, as where they lead to one form, count once. The methods share their sites, so they can agree on a difference that is only the sites' scatter, and the margin is only about one standard error of a difference. Against the RPA at the same structures, 36 barriers of defects with H were on average 12% lower in r²SCAN, and 7 to 8% in HSE06 and DD-PBE0, while HISS's scattered by 12%. For 24 of bare vacancies, the root mean square difference was 5% in HSE06 and DD-PBE0, 10% in r²SCAN and 14% in HISS. Converged again in cells eight times as large, in r²SCAN at the lower cutoff, 61 barriers moved by 0.10 eV (root mean square; 12% of their mean), and most where the defect rearranges the film widely. Nine more had saddles whose filled level lay over r²SCAN's conduction edge or within 0.3 eV of it, and at least four of those ionised. Even with their electrons kept at the defect, the nine fell by 25% on average (17% in HSE06 at those structures), and two by over 75%. We found no measured barrier or rate that is known to be this defect's, so these values are unchecked. Models of films' anneals and transistors' drift that were built on like calculations have missed their tests against measurements."], "members": [{"member": "In:Ga:Zn = 0:1:2, cooled at 30 K/ps", "note": "Over 7 of 7 sites, with a standard error of about 1.03.", "r²SCAN": 2.9, "HSE06": 2.3, "DD-PBE0": 1.8, "HISS": 0.6, "HSE06, relaxed": 2.4}, {"member": "In:Ga:Zn = 1:3:6, cooled at 10 K/ps", "note": "Over 7 of 8 sites, with a standard error of about 1.07.", "r²SCAN": 5.3, "HSE06": 4.9, "DD-PBE0": 4.5, "HISS": 3.3, "HSE06, relaxed": 4.9}, {"member": "In:Ga:Zn = 1:1:2, cooled at 30 K/ps", "note": "Over 7 of 8 sites, with a standard error of about 1.19. In r²SCAN the defect would probably ionise first at 1 of them.", "r²SCAN": 6.1, "HSE06": 5.5, "DD-PBE0": 5.2, "HISS": 3.9, "HSE06, relaxed": 5.5}, {"member": "In:Ga:Zn = 2:1:2, cooled at 10 K/ps", "note": "Over 7 of 7 sites, with a standard error of about 0.87. In r²SCAN the hop is shallow at 3 of them, where a larger cell would probably lower its barrier.", "HSE06": 4.6, "DD-PBE0": 4.4, "HISS": 3.2, "HSE06, relaxed": 4.5}, {"member": "In:Ga:Zn = 3:1:2, cooled at 10 K/ps", "note": "Over 6 of 7 sites, with a standard error of about 0.99. In r²SCAN the defect would probably ionise first at 1 of them, and the hop is shallow at 2 of them, where a larger cell would probably lower its barrier.", "HSE06": 4.6, "DD-PBE0": 4.5, "HISS": 3.4, "HSE06, relaxed": 4.6}], "agreement": {"margin": 1.69, "all methods": {"on_each_member's_sign": {"agree": 4, "disagree": 0, "too_close_to_tell": 1}, "on_each_pair's_order": {"agree": 4, "disagree": 0, "too_close_to_tell": 6}}, "DD-PBE0 against HSE06": {"on_each_member's_sign": {"agree": 5, "disagree": 0}, "on_each_pair's_order": {"agree": 4, "disagree": 0, "too_close_to_tell": 6}, "mean_difference": -0.3, "mean_absolute_difference_as_percent_of_the_mean_size": 6.8, "mean_absolute_difference_in_changes_between_members_as_percent_of_their_mean_size": null}, "HISS against HSE06": {"on_each_member's_sign": {"agree": 4, "disagree": 0, "too_close_to_tell": 1}, "on_each_pair's_order": {"agree": 4, "disagree": 0, "too_close_to_tell": 6}, "mean_difference": -1.5, "mean_absolute_difference_as_percent_of_the_mean_size": 34.2, "mean_absolute_difference_in_changes_between_members_as_percent_of_their_mean_size": null}, "HSE06, relaxed against HSE06": {"on_each_member's_sign": {"agree": 5, "disagree": 0}, "on_each_pair's_order": {"agree": 4, "disagree": 0, "too_close_to_tell": 6}, "mean_difference": 0.0, "mean_absolute_difference_as_percent_of_the_mean_size": 0.9, "mean_absolute_difference_in_changes_between_members_as_percent_of_their_mean_size": null}, "r²SCAN against HSE06": {"on_each_member's_sign": {"agree": 3, "disagree": 0}, "on_each_pair's_order": {"agree": 2, "disagree": 0, "too_close_to_tell": 1}, "mean_difference": 0.533, "mean_absolute_difference_as_percent_of_the_mean_size": 12.6, "mean_absolute_difference_in_changes_between_members_as_percent_of_their_mean_size": 6.3}}}, {"quantity": "the mean over sites of the barrier of the lowest hop found at charge 0 (from two H on metals to H₂), in eV", "methods_and_checks": ["Plane-wave PAW DFT, in periodic amorphous cells of about 72 metal atoms that a learned potential quenched and r²SCAN relaxed. r²SCAN found the structures, and the hybrids are single points there. DD-PBE0 has 1/ε∞ of exact exchange, and HISS is a double range-separated hybrid. \"HSE06, relaxed\" is no single point, but has each structure converged again in HSE06. At each charge DFT relaxed starting structures about the site, and for a full shell that stayed there a learned potential proposed more. The lowest form at the site was taken, which needn't be the lowest in the cell. Where hops were searched, it then settled, step by step, into any lower minimum that it reaches with its electrons kept, either over less than 0.2 eV or, if that minimum is no hop away, by a way no higher than its lowest hop. Values are for the settled form unless they say otherwise. At charge 0 only forms with both H on metals were searched, and others may lie lower. At +2, which was searched less widely, the pair is H₂, or one H on metal with a hydroxyl near it. A hop moves an O or H by over 1.5 Å to another site, or changes what an H is bonded to. It keeps any trapped electrons at every minimum and saddle on its way, and in r²SCAN has a barrier back of at least 0.15 eV. Its barrier is r²SCAN's highest saddle over the start, with no zero-point energy or correction for images. Where it has several, those within 0.1 eV of that one were tested too, and some lower ones, as where its prefactor is large. Its rate adds the waiting time over any of them that lengthens the wait by a quarter or more in some method. An untested one may still be the slowest. A rate is along that one way, and counts no time in any minimum but the start. A hop's end may fall further. A single hop may be undone, so these aren't the activation energies of diffusion. A hop is a site's lowest of its sort in r²SCAN, even where the defect would sooner ionise. A site has no value where none of that sort was converged, and may have none where its search suggests a lower one, so those that have one needn't be typical. Nor has it one in a method in which the hop is shallow, with a filled level at its start or a counted saddle over the conduction edge or within 0.3 eV of it. Two sites of a cell that give the same values, as where they lead to one form, count once. The methods share their sites, so they can agree on a difference that is only the sites' scatter, and the margin is only about one standard error of a difference. Against the RPA at the same structures, 36 barriers of defects with H were on average 12% lower in r²SCAN, and 7 to 8% in HSE06 and DD-PBE0, while HISS's scattered by 12%. For 24 of bare vacancies, the root mean square difference was 5% in HSE06 and DD-PBE0, 10% in r²SCAN and 14% in HISS. Converged again in cells eight times as large, in r²SCAN at the lower cutoff, 61 barriers moved by 0.10 eV (root mean square; 12% of their mean), and most where the defect rearranges the film widely. Nine more had saddles whose filled level lay over r²SCAN's conduction edge or within 0.3 eV of it, and at least four of those ionised. Even with their electrons kept at the defect, the nine fell by 25% on average (17% in HSE06 at those structures), and two by over 75%. We found no measured barrier or rate that is known to be this defect's, so these values are unchecked. Models of films' anneals and transistors' drift that were built on like calculations have missed their tests against measurements."], "members": [{"member": "In:Ga:Zn = 0:1:2, cooled at 30 K/ps", "note": "Over 7 of 7 sites, with a standard error of about 0.16.", "r²SCAN": 1.4, "HSE06": 1.53, "DD-PBE0": 1.63, "HISS": 1.75, "HSE06, relaxed": 1.53}, {"member": "In:Ga:Zn = 1:3:6, cooled at 10 K/ps", "note": "Over 7 of 8 sites, with a standard error of about 0.14. In r²SCAN the hop is shallow at 2 of them, where a larger cell would probably lower its barrier.", "HSE06": 1.23, "DD-PBE0": 1.29, "HISS": 1.44, "HSE06, relaxed": 1.23}, {"member": "In:Ga:Zn = 1:1:2, cooled at 30 K/ps", "note": "Over 7 of 8 sites, with a standard error of about 0.15. In r²SCAN the defect would probably ionise first at 1 of them.", "r²SCAN": 1.1, "HSE06": 1.2, "DD-PBE0": 1.26, "HISS": 1.43, "HSE06, relaxed": 1.21}, {"member": "In:Ga:Zn = 2:1:2, cooled at 10 K/ps", "note": "Over 6 of 7 sites, with a standard error of about 0.17. In r²SCAN the hop is shallow at 3 of them, where a larger cell would probably lower its barrier.", "HSE06": 1.59, "DD-PBE0": 1.63, "HISS": 1.82, "HSE06, relaxed": 1.6}, {"member": "In:Ga:Zn = 3:1:2, cooled at 10 K/ps", "note": "Over 4 of 7 sites, with a standard error of about 0.11. In r²SCAN the hop is shallow at 3 of them, where a larger cell would probably lower its barrier.", "HSE06": 1.14, "DD-PBE0": 1.16, "HISS": 1.24, "HSE06, relaxed": 1.15}], "agreement": {"margin": 0.25, "all methods": {"on_each_member's_sign": {"agree": 5, "disagree": 0}, "on_each_pair's_order": {"agree": 6, "disagree": 0, "too_close_to_tell": 4}}, "DD-PBE0 against HSE06": {"on_each_member's_sign": {"agree": 5, "disagree": 0}, "on_each_pair's_order": {"agree": 6, "disagree": 0, "too_close_to_tell": 4}, "mean_difference": 0.056, "mean_absolute_difference_as_percent_of_the_mean_size": 4.2, "mean_absolute_difference_in_changes_between_members_as_percent_of_their_mean_size": null}, "HISS against HSE06": {"on_each_member's_sign": {"agree": 5, "disagree": 0}, "on_each_pair's_order": {"agree": 6, "disagree": 0, "too_close_to_tell": 4}, "mean_difference": 0.198, "mean_absolute_difference_as_percent_of_the_mean_size": 14.8, "mean_absolute_difference_in_changes_between_members_as_percent_of_their_mean_size": null}, "HSE06, relaxed against HSE06": {"on_each_member's_sign": {"agree": 5, "disagree": 0}, "on_each_pair's_order": {"agree": 6, "disagree": 0, "too_close_to_tell": 4}, "mean_difference": 0.006, "mean_absolute_difference_as_percent_of_the_mean_size": 0.4, "mean_absolute_difference_in_changes_between_members_as_percent_of_their_mean_size": null}, "r²SCAN against HSE06": {"on_each_member's_sign": {"agree": 2, "disagree": 0}, "on_each_pair's_order": {"agree": 1, "disagree": 0}, "mean_difference": -0.115, "mean_absolute_difference_as_percent_of_the_mean_size": 8.4, "mean_absolute_difference_in_changes_between_members_as_percent_of_their_mean_size": 9.1}}}, {"quantity": "the mean over sites of log10 of the rate per second of the lowest hop found at charge 0 (from two H on metals to H₂), at 400 °C", "methods_and_checks": ["Plane-wave PAW DFT, in periodic amorphous cells of about 72 metal atoms that a learned potential quenched and r²SCAN relaxed. r²SCAN found the structures, and the hybrids are single points there. DD-PBE0 has 1/ε∞ of exact exchange, and HISS is a double range-separated hybrid. \"HSE06, relaxed\" is no single point, but has each structure converged again in HSE06. At each charge DFT relaxed starting structures about the site, and for a full shell that stayed there a learned potential proposed more. The lowest form at the site was taken, which needn't be the lowest in the cell. Where hops were searched, it then settled, step by step, into any lower minimum that it reaches with its electrons kept, either over less than 0.2 eV or, if that minimum is no hop away, by a way no higher than its lowest hop. Values are for the settled form unless they say otherwise. At charge 0 only forms with both H on metals were searched, and others may lie lower. At +2, which was searched less widely, the pair is H₂, or one H on metal with a hydroxyl near it. A hop moves an O or H by over 1.5 Å to another site, or changes what an H is bonded to. It keeps any trapped electrons at every minimum and saddle on its way, and in r²SCAN has a barrier back of at least 0.15 eV. Its barrier is r²SCAN's highest saddle over the start, with no zero-point energy or correction for images. Where it has several, those within 0.1 eV of that one were tested too, and some lower ones, as where its prefactor is large. Its rate adds the waiting time over any of them that lengthens the wait by a quarter or more in some method. An untested one may still be the slowest. A rate is along that one way, and counts no time in any minimum but the start. A hop's end may fall further. A single hop may be undone, so these aren't the activation energies of diffusion. A hop is a site's lowest of its sort in r²SCAN, even where the defect would sooner ionise. A site has no value where none of that sort was converged, and may have none where its search suggests a lower one, so those that have one needn't be typical. Nor has it one in a method in which the hop is shallow, with a filled level at its start or a counted saddle over the conduction edge or within 0.3 eV of it. Rates are from harmonic transition-state theory with quantum modes and no thermal expansion, times Skodje and Truhlar's tunnelling factor for a parabolic barrier. A prefactor is one saddle's rate divided by exp(−barrier/kT), so it includes the zero-point energy, which the barrier leaves out. Every method's rate has r²SCAN's prefactor, in which any other mode within 15 cm⁻¹ of zero counts as 15. Two sites of a cell that give the same values, as where they lead to one form, count once. The methods share their sites, so they can agree on a difference that is only the sites' scatter, and the margin is only about one standard error of a difference. Against the RPA at the same structures, 36 barriers of defects with H were on average 12% lower in r²SCAN, and 7 to 8% in HSE06 and DD-PBE0, while HISS's scattered by 12%. For 24 of bare vacancies, the root mean square difference was 5% in HSE06 and DD-PBE0, 10% in r²SCAN and 14% in HISS. Converged again in cells eight times as large, in r²SCAN at the lower cutoff, 61 barriers moved by 0.10 eV (root mean square; 12% of their mean), and most where the defect rearranges the film widely. Nine more had saddles whose filled level lay over r²SCAN's conduction edge or within 0.3 eV of it, and at least four of those ionised. Even with their electrons kept at the defect, the nine fell by 25% on average (17% in HSE06 at those structures), and two by over 75%. We found no measured barrier or rate that is known to be this defect's, so these values are unchecked. Models of films' anneals and transistors' drift that were built on like calculations have missed their tests against measurements."], "members": [{"member": "In:Ga:Zn = 0:1:2, cooled at 30 K/ps", "note": "Over 7 of 7 sites, with a standard error of about 0.94.", "r²SCAN": 3.1, "HSE06": 2.1, "DD-PBE0": 1.4, "HISS": 0.5, "HSE06, relaxed": 2.1}, {"member": "In:Ga:Zn = 1:3:6, cooled at 10 K/ps", "note": "Over 7 of 8 sites, with a standard error of about 0.91. In r²SCAN the hop is shallow at 2 of them, where a larger cell would probably lower its barrier.", "HSE06": 4.5, "DD-PBE0": 4.1, "HISS": 2.9, "HSE06, relaxed": 4.5}, {"member": "In:Ga:Zn = 1:1:2, cooled at 30 K/ps", "note": "Over 7 of 8 sites, with a standard error of about 0.88. In r²SCAN the defect would probably ionise first at 1 of them.", "r²SCAN": 5.6, "HSE06": 4.9, "DD-PBE0": 4.4, "HISS": 3.2, "HSE06, relaxed": 4.8}, {"member": "In:Ga:Zn = 2:1:2, cooled at 10 K/ps", "note": "Over 6 of 7 sites, with a standard error of about 1.26. In r²SCAN the hop is shallow at 3 of them, where a larger cell would probably lower its barrier.", "HSE06": 2.0, "DD-PBE0": 1.7, "HISS": 0.3, "HSE06, relaxed": 1.9}, {"member": "In:Ga:Zn = 3:1:2, cooled at 10 K/ps", "note": "Over 4 of 7 sites, with a standard error of about 0.90. In r²SCAN the hop is shallow at 3 of them, where a larger cell would probably lower its barrier.", "HSE06": 4.6, "DD-PBE0": 4.4, "HISS": 3.9, "HSE06, relaxed": 4.5}], "agreement": {"margin": 1.78, "all methods": {"on_each_member's_sign": {"agree": 3, "disagree": 0, "too_close_to_tell": 2}, "on_each_pair's_order": {"agree": 6, "disagree": 0, "too_close_to_tell": 4}}, "DD-PBE0 against HSE06": {"on_each_member's_sign": {"agree": 3, "disagree": 0, "too_close_to_tell": 2}, "on_each_pair's_order": {"agree": 6, "disagree": 0, "too_close_to_tell": 4}, "mean_difference": -0.42, "mean_absolute_difference_as_percent_of_the_mean_size": 11.6, "mean_absolute_difference_in_changes_between_members_as_percent_of_their_mean_size": null}, "HISS against HSE06": {"on_each_member's_sign": {"agree": 3, "disagree": 0, "too_close_to_tell": 2}, "on_each_pair's_order": {"agree": 6, "disagree": 0, "too_close_to_tell": 4}, "mean_difference": -1.46, "mean_absolute_difference_as_percent_of_the_mean_size": 40.3, "mean_absolute_difference_in_changes_between_members_as_percent_of_their_mean_size": null}, "HSE06, relaxed against HSE06": {"on_each_member's_sign": {"agree": 5, "disagree": 0}, "on_each_pair's_order": {"agree": 6, "disagree": 0, "too_close_to_tell": 4}, "mean_difference": -0.06, "mean_absolute_difference_as_percent_of_the_mean_size": 1.7, "mean_absolute_difference_in_changes_between_members_as_percent_of_their_mean_size": null}, "r²SCAN against HSE06": {"on_each_member's_sign": {"agree": 2, "disagree": 0}, "on_each_pair's_order": {"agree": 1, "disagree": 0}, "mean_difference": 0.85, "mean_absolute_difference_as_percent_of_the_mean_size": 24.3, "mean_absolute_difference_in_changes_between_members_as_percent_of_their_mean_size": 10.7}}}]}